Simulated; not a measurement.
{"formula": "Ti6Fe5Pt", "space_group": "Cmmm", "property": "magnetocrystalline anisotropy and orbital moments", "method": {"name": "r²SCAN with spin–orbit coupling, in the projected form, by second variation, summed by tetrahedra, without the spins' canting", "program": "dft", "known_error": "On 20 ferromagnetic metals in our tests, given their measured structures and orders, it had the measured easy direction for 16 and the anisotropy constant within a factor of two for 10, but another order can reverse its sign. r²SCAN has no unique form for spins that can tilt. On 60 random magnets with small cells, in the DFT code but with smearing, older PAW data and coarser k-meshes, the spin–orbit part in its multicollinear form, which we trust less, differed from the projected form's by a median of 21%, and had the other sign for 6."}, "notes": ["With so heavy an element, second variation can be a third off a self-consistent result.", "The anisotropy is for 0 K, and includes the dipolar energy. We haven't tested the orbital moments against measurements.", "An element's sites are numbered as they come in the structure.", "The remaining notes are on the crystal's structure and ground state.", "r²SCAN puts the magnetic metals Cr, Fe and Co too low in energy beside many of their compounds, so one that has been made can seem unstable, most of all where that element is among its competing phases.", "r²SCAN can give a metal moments that are too large, or that the real one lacks, and can choose the wrong order."], "caution": "Some of these results are doubtful; see the notes after them.", "values": {"anisotropy_constant_MJ_per_m3": 0.055, "anisotropy_energy_meV_per_magnetic_atom": 0.011, "easy_axis": "b", "hard_axis": "a", "direction_is_clear_of_the_k_point_error": false, "spin_magnetisation_T": 0.18, "orbital_moments_μB": {"spins along b": {"Ti1": -0.036, "Ti2": -0.02, "Fe1": 0.028, "Fe2": 0.036, "Fe3": 0.035, "Pt": 0.042}, "spins along c": {"Ti1": -0.026, "Ti2": -0.025, "Fe1": 0.029, "Fe2": 0.033, "Fe3": 0.035, "Pt": 0.042}}}, "structure": {"cell": {"a": 4.281, "b": 12.81, "c": 6.055}, "sites": [["Ti", "4k", 0, 0, 0.2382], ["Ti", "8n", 0, 0.3287, 0.246], ["Fe", "2b", 0.5, 0, 0], ["Fe", "4i", 0, 0.1659, 0], ["Fe", "4j", 0, 0.1657, 0.5], ["Pt", "2c", 0.5, 0, 0.5]], "relaxed_in": "r²SCAN", "starting_structure": "a calculated one from the Alexandria database"}, "ground_state": {"method": "r²SCAN", "program": "dft", "energy_above_hull_meV_per_atom": 17, "magnetic_order": "ferrimagnetic"}, "notes_on_the_results": {"notes": ["Spin–orbit coupling is added to the collinear state by second variation. In r²SCAN the spin moments within atomic spheres are Ti1 −0.68, Ti2 −0.74, Fe1 1.84, Fe2 1.77, Fe3 1.91, Pt 0.13 μB. The magnetic atoms are taken to be those of Fe1, Fe2 and Fe3.", "The easiest direction comes out as b. Spins along c cost 0.0113 meV per magnetic atom more, and along a, the hardest, 0.0852. The barrier between the first two is K = 0.055 MJ/m³, to within about 0.052 from the k-points and how they are summed. K is too near its error, so which direction is easier isn't settled.", "In meV per magnetic atom, the energy along c less that along b is made of +0.0077 from spin–orbit coupling in second variation with smearing, +0.0036 from removing the smearing and −0.0001 from the dipolar fields between the atoms (without a sample's shape). Half the change in each element's spin–orbit energy is Ti −0.0071, Fe +0.0066, Pt +0.0142. That splits what two elements cause together equally between them, and would add up to the first part if second order were exact. Here the shares add up to +0.0137, which is far from it, so they are at best a rough guide to which element causes the anisotropy.", "Orbital moments are means over a site's atoms, projected on orthogonalised (Löwdin) atomic orbitals, in second variation, and positive where parallel to the atom's spin.", "The anisotropy field 2|K|/M would be 0.76 T and the hardness 1.45, but no field, magnetic hardness or energy product is given as a value, since K's sign isn't settled.", "The dipolar part is summed over the spin density of the run without spin–orbit coupling. It leaves out each atom's field on itself, taking an atom to be all the points that lie nearest to it. With touching spheres as the atoms, it would be +0.0000 meV per magnetic atom, in place of −0.0001.", "In its projected form, r²SCAN sees the spin density only along the direction that is being tested, so a tilt of the spins away from that direction has no exchange field. Symmetry lets the spins cant when they lie along some of these directions. The projected form leaves out the energy of that canting, which can exceed the whole anisotropy, and reverse its sign.", "The finest k-mesh has 8,100 points. The directions' energies are summed on it by tetrahedra, which have no smearing but converge more slowly with the k-mesh. The density, the spin and orbital moments and the elements' shares have a Gaussian smearing of 0.1 eV. The PAW data and the cutoff, of 627 eV, are the defaults of the DFT code."]}, "run_times": {"this_property": ["r²SCAN single point (12 atoms, 300 k-points, spin-polarised): 76 s on 8 vCPUs (Intel Xeon).", "NumPy and SciPy, dipolar sum over the spin density: 10 s on 8 vCPUs (Intel Xeon).", "r²SCAN single point with force-theorem magnetic anisotropy, continued from the converged state, 2 runs (12 atoms, 300 k-points, spin-polarised): 8.7 min (2,400-point k-mesh for the non-self-consistent bands) and 21 min (8,100-point k-mesh for the non-self-consistent bands) on 8 vCPUs (Intel Xeon).", "Together these used 4.1 vCPU-hours."]}}